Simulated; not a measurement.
{"formula": "NbIr", "space_group": "P2_1/m", "property": "plasma frequency and Fermi velocity", "method": {"name": "r²SCAN", "program": "The DFT code and BoltzTraP2 26.3.1", "known_error": "In our tests on 28 metals, its plasma frequencies missed the measured ones by 13% in the median and were mostly too high, most of all in the magnets Fe and FeSn, at 1.7 and 2.6 times the measured."}, "notes": ["BoltzTraP2 interpolated the bands from 910 irreducible k-points. The sums over the Fermi surface are at 300 K, without spin–orbit coupling. The plasma frequency is Drude's, unscreened. All electrons are taken to have one mean free path λ, which isn't calculated. Correlations that make electrons heavier are left out."], "values": {"plasma_frequency_eV": 5.59, "rms_fermi_velocity_1e5_m_per_s": 5.65, "resistivity_times_mean_free_path_1e-16_ohm_m2": 9.37, "lowest_plasma_frequency_eV": 4.02, "highest_plasma_frequency_eV": 6.62, "resistivity_times_mean_free_path_along_best_axis_1e-16_ohm_m2": 6.23, "resistivity_times_mean_free_path_along_worst_axis_1e-16_ohm_m2": 18.3}, "structure": {"cell": {"a": 2.84, "b": 4.621, "c": 4.928, "beta": 96.28}, "sites": [["Nb", "2e", 0.0892, 0.25, 0.3117], ["Ir", "2e", 0.4769, 0.25, 0.8199]], "relaxed_in": "r²SCAN", "starting_structure": "a calculated one from the Alexandria database"}, "ground_state": {"method": "r²SCAN", "program": "dft", "energy_above_hull_meV_per_atom": 0, "magnetic_order": "none"}, "notes_on_the_results": {"notes": ["The plasma frequency is 6.62 eV at 10° from the normal to the bc plane, 5.83 at 10° from c and 4.02 along b, with a root mean square of 5.59. On their own k-mesh, these sums have 0.60 states per eV and atom at the Fermi level.", "The resistivity times λ is 6.23 × 10⁻¹⁶ Ω m² at 2° from the normal to the bc plane, 9.49 at 2° from c and 18.3 along b, with a harmonic mean of 9.37."]}, "run_times": {"this_property": ["r²SCAN single point with band energies, 2 runs (4 atoms, 672 k-points): 15 s (bands at 328 k-points) and 23 s (bands at 320 k-points) on 4 vCPUs (Intel Xeon).", "r²SCAN single point with band energies (4 atoms, 672 k-points, bands at 910 k-points): 11 s on 16 vCPUs (Intel Xeon).", "BoltzTraP2, band interpolation and Boltzmann transport, 2 runs (4 atoms, 7 bands): 11 s (328 irreducible k-points) and 12 s (910 irreducible k-points) on 4 vCPUs (Intel Xeon).", "Together these used 7.0 vCPU-minutes."]}}